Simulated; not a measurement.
{"formula": "Cd3BeTe4", "space_group": "P-43m", "property": "point defect", "of": {"defect": "interstitial H"}, "method": {"name": "DD-RSH-CAM supercell at one k-point, with the atoms held where r²SCAN+rVV10 left them after a search in PBEsol, and corrected for its size", "program": "VASP 6.6.1, with our DFT code for the band gap and the permittivities, and pydefect 0.10.1 for the correction", "known_error": "Hydrogen's levels were 0.13 eV from measured ones on average in eight semiconductors."}, "notes": ["Charges from +1 to −1 were calculated, in a supercell of 48 atoms whose images lie 10.9 Å apart. There, at one mean-value k-point, away from Γ, VASP relaxed ten defect structures with PBEsol, and then, with r²SCAN+rVV10, the best at each charge that the defect held. A relaxation stops, often at its first step in the second functional, once it is predicted to gain under 4 meV more in the first or 8 meV in the second, and that gain is counted. One that runs out of steps may have up to 50 meV left. The size correction (after Kumagai and Oba) uses a static permittivity of 10.2.", "VASP then ran DD-RSH-CAM on four of the defect's structures and on the perfect cell, with the atoms held. Those are the states that were stable in r²SCAN or might become so, and the hybrid hasn't tested any other charge. The valence-band top is the perfect cell's highest level, moved by r²SCAN's step from its k-point to the true top, and the gap of 2.5 eV is DD-RSH-CAM's by our DFT code. These values leave out spin–orbit coupling, which narrows the ground state's gap by 0.26 eV. DD-RSH-CAM's share of exact exchange falls from 100% at short range to 14% at long range, which is the inverse of the crystal's electronic permittivity, and is half way between at 0.4 Å.", "Only its likeliest places were calculated, so a lower one may have been missed. Only the nearest neighbours are listed, so longer bonds may be left out.", "The remaining notes are on the crystal's structure and ground state.", "The gap in r²SCAN+rVV10 is typically 20 to 30% too narrow, by our tests.", "With spin–orbit coupling a gap in r²SCAN+rVV10 is usually too narrow, so it needn't be nearer the real one than the gap without."], "values": {"host_band_gap_eV": 2.45, "stable_charges": [1, -1], "transition_levels": [{"charges": "+1/-1", "above_valence_band_eV": 1.15, "below_conduction_band_eV": 1.3}]}, "structure": {"cell": {"a": 6.294}, "sites": [["Cd", "3c", 0, 0.5, 0.5], ["Be", "1a", 0, 0, 0], ["Te", "4e", 0.2278, 0.2278, 0.2278]], "relaxed_in": "r²SCAN+rVV10", "starting_structure": "a calculated one, made by putting other elements into a structure from the Materials Project or the Crystallography Open Database and relaxing it with the learned potential PET-OMat"}, "ground_state": {"method": "r²SCAN+rVV10", "program": "our DFT code", "energy_above_hull_meV_per_atom": 30, "magnetic_order": "none"}, "notes_on_the_results": {"notes": ["As the Fermi level rises through the gap, the defect's charge goes from +1 to −1. (+1/−1) lies 1.15 eV above the valence-band top and 1.30 eV below the conduction-band bottom. It takes more than one electron at once (negative U), and there the charge 0 lies 0.37 eV higher.", "Counting from the valence-band top, the study from r²SCAN+rVV10's energies, in HSE06's gap of 2.1 eV, has (+1/−1) at 0.87 eV. That puts (+1/−1) 1.23 eV below HSE06's conduction-band bottom.", "At a charge of +1, it has 1 Te at 1.70 Å. At a charge of −1, it has 1 Be at 1.40 Å, and one Be atom has moved 1.4 Å towards it."]}, "run_times": {"this_property": ["Our DFT code, r²SCAN DFPT permittivity and Born charges with their ground state (8 atoms, 54 k-points, further k-points of its own for the field's response): 75 s on 4 vCPUs (Intel Xeon 6975P-C).", "Our DFT code, RPA@r²SCAN dielectric matrix at one q-point with its ground state (8 atoms, 4 k-points, 1,040 empty bands, 150 eV screening cutoff): 20 s on 16 vCPUs (AMD EPYC).", "Our DFT code, DD-RSH-CAM single point (8 atoms, 54 k-points): 24 s on 16 vCPUs (AMD EPYC).", "Our DFT code, DD-RSH-CAM's screened stand-in single point with band energies (8 atoms, 54 k-points, bands at 2 k-points): 56 s on 16 vCPUs (AMD EPYC).", "Our DFT code, r²SCAN single point, 2 runs (8 atoms): 6 s (54 k-points) and 12 s (256 k-points) on 4 vCPUs (AMD EPYC).", "Our DFT code, r²SCAN single point with band energies, 2 runs (8 atoms, 54 k-points): 6 s (bands at 8 k-points) and 7 s (bands at 19 k-points) on 4 vCPUs (AMD EPYC).", "Our DFT code, HSE06 single point with band energies (8 atoms, 54 k-points, bands at 2 k-points): 37 s on 16 vCPUs (AMD EPYC).", "Our DFT code, r²SCAN single point with band energies (8 atoms, 5×5×5 k-mesh, bands at 4 k-points): 9 s on 4 vCPUs (AMD EPYC).", "Our DFT code, r²SCAN DFPT Γ-point phonons, permittivity and Born charges with their ground state (8 atoms, 54 k-points, 6×6×6 k-mesh for the density and further k-points of its own for the field's response): 1.8 min on 4 vCPUs (AMD EPYC).", "pydefect, finite-size charge corrections, 15 runs: 2 to 4 s each on 4 vCPUs (AMD EPYC), summing to 45 s.", "Its runs, timed or not, include those on the perfect crystal, and the semilocal search for the defect's structures."]}}